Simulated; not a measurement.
{"conductor": "Rh (fcc)", "grain_boundary": "asymmetric 52.2° boundary (3 -4 0)/(2 -11 10) (Σ75)", "guest": "F", "series": ["3.69 guests per nm² at the asymmetric 52.2° boundary (3 -4 0)/(2 -11 10) (Σ75) of Rh (fcc)"], "method_of_the_energies": "Plane-wave PAW DFT in our DFT code, at 0 K, without vibrations or spin–orbit coupling. The periodic cell has 244 atoms, and two boundaries about 16 Å apart, which an inversion makes alike. r²SCAN relaxed its atoms (to 0.015 eV/Å, on a coarser mesh, and without the program's test for saddles) and its third vector. The energies are single points on a mesh of 20 k-points in the whole zone, in a single layer along the normal, with a Gaussian smearing of 0.15 eV extrapolated to none, and with the search for lower electronic states on. Those in PBEsol and RPBE are on r²SCAN's structures, scaled evenly to each method's own bulk volume. The plane waves fade out smoothly around 570 eV in r²SCAN, 510 eV in PBEsol and 510 eV in RPBE. The segregation energy is the mean cost of moving a guest to the boundary from the perfect crystal, so a negative one favours the boundary. In the perfect crystal the guest has the lowest of 3 forms that r²SCAN relaxed, in holes that a learned potential proposed or in an atom's place. That cell is fixed, and has 144 sites and 72 k-points. Any of the host's atoms that are gained or lost count at the bulk's energy. The clean boundary has the same cutoffs and k-points.", "method_of_the_resistance": "Landauer transmission at zero bias between two semi-infinite perfect crystals, from plane-wave PAW DFT in our DFT code, in r²SCAN, PBEsol and LAK (the meta-GGA of Lebeda, Aschebrock and Kümmel), all on one structure. The junction's potential comes from a slab of 357 atoms, with about 15 Å or more of each crystal, k-points that span 38 Å or more, a Gaussian smearing of 0.1 eV and no search for lower electronic states. Each crystal's potential comes from a bulk run of its own. The plane waves fade out smoothly around 570 eV in r²SCAN, 510 eV in PBEsol and 570 eV in LAK. The conductance per area, G, is averaged over the electrons' energies at 300 K, with the atoms at rest, and is summed over 52 inequivalent k-points in r²SCAN, on a fixed mesh of 10×10. With G₁ and G₂ the perfect crystals' ballistic conductances, the specific resistance is 1/G − (1/G₁ + 1/G₂)/2, a formula that takes the arriving electrons' directions to be randomised. 1 fΩ m² is 10⁻¹⁵ Ω m². The junction is one boundary of the periodic cell, cut midway to the next on each side, and not relaxed again. The program's second, refined self-consistent run was left out.", "structure_found_by": "The clean boundary is the lowest that r²SCAN relaxed after a search on learned potentials. Each of its repeats was given 4 guests. 2 independent searches, and one more from their best, made 3,219 trials on the learned NEP89 and PET-MAD-XS, many with annealing, that varied the guests' places and the host's atoms. The learned PET-MAD ranked the best, and another learned potential annealed the lowest again. r²SCAN relaxed 8 candidates, and this is the lowest that ended soundly, as the relaxation's mesh ranked them. No larger repeat was tried, and the search kept the boundary to a layer about 10 Å thick. The host could rebuild, so the added resistance includes any change of the host's own form, and the segregation energy any gain that the clean boundary's search had missed.", "tests": "For three lone O and C atoms at such boundaries in Ru and Cu, finer meshes at the boundary changed the segregation energy by at most 0.025 eV (2.5%). A finer sum over k-points, with 15 Å of each crystal in place of 11, changed the added resistance by at most 3% of itself. Thicker grains weren't tested with a guest. Without one, grains about 1.7 times as thick changed the resistance by 7% in MoSi2, by 4% in Cu and by under 2% in seven other conductors. On 15 ordered grain boundaries in 11 conductors, 25 Å of each crystal in the slab changed the resistance by at most 0.5%. As a second code, SIESTA with TBtrans repeated 21 of our smaller general boundaries and faults in PBEsol, on the same structures and by the same formula. Of those, 9 had guests, and all were drawn at random. Our DFT code's whole resistance differed from SIESTA's by a median 0.9%, and by at most 19%.", "lab_check": "We found no usable measurement of what a known amount of an impurity adds to a boundary's resistance. On elemental metals' clean boundaries this method missed its lab check, as in earlier studies, since real polycrystals resisted up to several times as much. These energies haven't been compared with measurements.", "geometry": {"chosen": "At random, from the boundaries with unlike planes on the two sides that fit a small periodic cell, are turned by over 15° and lie over 10° from a symmetric one, leaving out those near Σ3 to Σ11. It stands for a general boundary, but isn't a draw from a real film's.", "lower grain": {"plane": "(3 -4 0)", "along_x": "[4 3 1]"}, "upper grain": {"plane": "(2 -11 10)", "along_x": "[5 0 -1]"}, "disorientation_deg": 52.2, "that_smallest_equivalent_rotation's_axis_from_the_boundary's_normal_deg": 90, "sigma": 75, "largest_strain_of_either_grain_in_the_plane_percent": 0.0, "r²SCAN_lattice_constants_A": [3.801, 3.801, 3.801]}, "doubts": ["Some of these results are doubtful; see the notes after them."], "guests_per_nm2": 3.69, "segregation_energy_eV": {"r²SCAN": -2.23, "PBEsol": -2.29, "RPBE": -2.09}, "resistance": {"r²SCAN": {"specific_resistance_fOhm_m2": 0.547, "conductance_per_fOhm_m2": 1.024, "perfect_crystal's_ballistic_conductance_per_fOhm_m2": {"lower grain": 2.34, "upper grain": 2.32}, "percent_of_channels_reflected": {"lower grain": 56.2, "upper grain": 55.8}, "percent_that_must_reflect_for_want_of_a_channel_at_the_same_wavevector_of_this_cell": {"lower grain": 3.0, "upper grain": 2.0}, "change_in_the_resistance_on_every_other_k_point_percent": 0.2}, "PBEsol": {"specific_resistance_fOhm_m2": 0.544, "conductance_per_fOhm_m2": 1.025, "perfect_crystal's_ballistic_conductance_per_fOhm_m2": {"lower grain": 2.33, "upper grain": 2.3}, "percent_of_channels_reflected": {"lower grain": 56.0, "upper grain": 55.5}, "percent_that_must_reflect_for_want_of_a_channel_at_the_same_wavevector_of_this_cell": {"lower grain": 3.0, "upper grain": 2.0}, "change_in_the_resistance_on_every_other_k_point_percent": 0.3}, "LAK": {"specific_resistance_fOhm_m2": 0.546, "conductance_per_fOhm_m2": 1.028, "perfect_crystal's_ballistic_conductance_per_fOhm_m2": {"lower grain": 2.35, "upper grain": 2.33}, "percent_of_channels_reflected": {"lower grain": 56.3, "upper grain": 55.9}, "percent_that_must_reflect_for_want_of_a_channel_at_the_same_wavevector_of_this_cell": {"lower grain": 3.0, "upper grain": 2.0}, "change_in_the_resistance_on_every_other_k_point_percent": -0.3}}, "its_range_across_methods_as_percent_of_their_mean": 0.6, "resistivity_that_one_such_boundary_across_a_line_every_10_nm_would_add_uOhm_cm": {"r²SCAN": 5.47, "PBEsol": 5.44, "LAK": 5.46}, "the_clean_boundary": {"r²SCAN_energy_J_m2": 1.53, "specific_resistance_fOhm_m2": {"r²SCAN": 0.414, "PBEsol": 0.423, "LAK": 0.403}}, "added_resistance": {"fOhm_m2": {"r²SCAN": 0.133, "PBEsol": 0.12, "LAK": 0.144}, "as_percent_of_the_clean": {"r²SCAN": 32.1, "PBEsol": 28.4, "LAK": 35.6}, "agreement": "Every method has the resistance rise.", "fOhm_m2_on_every_other_k_point": {"r²SCAN": 0.133, "PBEsol": 0.119, "LAK": 0.142}}, "the_boundary": {"about": "In r²SCAN, against the perfect crystal with as many atoms. An atom is disturbed if its dozen or so nearest neighbours lie, as a root mean square, over 0.27 Å from their places on either side. Those counts, the distances and the holes are of the host's atoms alone. A guest's neighbours reach to 1.25 times its shortest bond to another element, allowing for the atoms' sizes.", "guests": [{"height_over_the_boundary's_plane_A": 0.0, "neighbours_A": [["Rh", 2.1], ["Rh", 2.27], ["Rh", 2.42], ["Rh", 2.46]], "Voronoi_volume_A3": 14.6, "Bader_charge_e": -0.68}, {"height_over_the_boundary's_plane_A": -0.1, "neighbours_A": [["Rh", 2.07], ["Rh", 2.16], ["Rh", 2.4]], "Voronoi_volume_A3": 13.7, "Bader_charge_e": -0.66}, {"height_over_the_boundary's_plane_A": -0.3, "neighbours_A": [["Rh", 2.05], ["Rh", 2.07]], "Voronoi_volume_A3": 13.6, "Bader_charge_e": -0.62}, {"height_over_the_boundary's_plane_A": -0.5, "neighbours_A": [["Rh", 2.02], ["Rh", 2.04]], "Voronoi_volume_A3": 14.3, "Bader_charge_e": -0.63}], "the_guest_in_the_bulk": {"sort": "in an atom's place", "neighbours_A": [["Rh", 2.3], ["Rh", 2.31], ["Rh", 2.32], ["Rh", 2.76], ["Rh", 2.76], ["Rh", 2.76], ["Rh", 2.76], ["Rh", 2.77], ["Rh", 2.77]], "Voronoi_volume_A3": 13.8, "Bader_charge_e": -0.69}, "host's_atoms_gained_by_each_repeat": 1, "with_the_guests": {"repeat's_area_A2": 108.3, "excess_volume_A3_per_A2": 0.72, "disturbed_atoms_per_nm2": 38.8, "thickness_of_their_layer_A": 7.0, "change_in_pairs_within_3.24_A_per_nm2": {"Rh–Rh": -33.2}, "shortest_distances_A": {"Rh–Rh": {"here": 2.4, "in_the_bulk": 2.69}}, "roomiest_hole's_distance_to_its_atoms_A": {"here": 2.82, "in_the_bulk": 1.9}}, "clean": {"repeat's_area_A2": 108.3, "excess_volume_A3_per_A2": 0.29, "disturbed_atoms_per_nm2": 36.0, "thickness_of_their_layer_A": 7.5, "change_in_pairs_within_3.24_A_per_nm2": {"Rh–Rh": -22.2}, "shortest_distances_A": {"Rh–Rh": {"here": 2.46, "in_the_bulk": 2.69}}, "roomiest_hole's_distance_to_its_atoms_A": {"here": 2.19, "in_the_bulk": 1.9}}}, "structure": {"repeat_in_the_plane_A": [[9.6897, 0.0, 0.0], [2.2361, 11.1804, 0.0]], "lower_crystal": {"fills_the_heights_below_A": 0.0, "vectors_A": [[0.7454, 3.7268, 0.0], [-8.9443, 3.7268, 0.0], [-2.6088, 0.5218, 0.3801]], "atoms_A": [["Rh", 8.385, 10.92, -0.19]]}, "atoms_between_A": [["Rh", 3.539, 0.256, 0.178], ["Rh", 4.285, 3.997, 0.178], ["Rh", 5.033, 7.71, 0.186], ["Rh", 1.673, 4.514, 0.557], ["Rh", 0.933, 0.783, 0.567], ["Rh", 2.425, 8.233, 0.571], ["Rh", 9.496, 8.762, 0.929], ["Rh", 8.011, 1.31, 0.929], ["Rh", 8.759, 5.026, 0.972], ["Rh", 5.391, 1.822, 1.313], ["Rh", 6.889, 9.286, 1.323], ["Rh", 6.156, 5.553, 1.331], ["Rh", 3.54, 6.073, 1.686], ["Rh", 2.792, 2.349, 1.697], ["Rh", 4.286, 9.8, 1.717], ["Rh", 11.37, 10.322, 2.08], ["Rh", 10.61, 6.601, 2.08], ["Rh", 9.862, 2.872, 2.099], ["Rh", 8.753, 10.854, 2.462], ["Rh", 7.25, 3.384, 2.471], ["Rh", 8.007, 7.125, 2.499], ["Rh", 4.657, 3.919, 2.838], ["Rh", 5.4, 7.646, 2.841], ["Rh", 3.893, 0.177, 2.884], ["Rh", 2.054, 4.439, 3.205], ["Rh", 2.789, 8.151, 3.216], ["Rh", 1.291, 0.712, 3.224], ["Rh", 9.871, 8.704, 3.577], ["Rh", 8.386, 1.229, 3.581], ["Rh", 9.12, 4.939, 3.637], ["Rh", 5.77, 1.776, 3.984], ["Rh", 7.253, 9.206, 3.995], ["Rh", 6.528, 5.466, 4.006], ["Rh", 3.926, 6.001, 4.325], ["Rh", 3.18, 2.291, 4.355], ["Rh", 4.65, 9.705, 4.44], ["Rh", 10.952, 6.522, 4.746], ["Rh", 0.573, 2.835, 4.753], ["Rh", 2.072, 10.244, 4.785], ["Rh", 9.132, 10.816, 5.085], ["Rh", 8.38, 7.031, 5.086], ["Rh", 7.63, 3.296, 5.168], ["Rh", 4.297, 0.136, 5.398], ["Rh", 5.77, 7.495, 5.484], ["Rh", 5.038, 3.836, 5.517], ["Rh", 2.41, 4.407, 5.82], ["Rh", 1.748, 0.748, 5.837], ["Rh", 3.09, 7.912, 5.88], ["Rh", 10.193, 8.639, 6.148], ["Rh", 8.786, 1.174, 6.161], ["Rh", 9.575, 4.826, 6.357], ["Rh", 6.138, 1.768, 6.667], ["Rh", 6.853, 5.306, 6.728], ["Rh", 4.247, 5.869, 6.96], ["F", 6.345, 8.752, 6.986], ["Rh", 3.562, 9.95, 7.168], ["F", 8.615, 9.417, 7.243], ["Rh", 1.17, 2.727, 7.353], ["F", 4.545, 0.153, 7.456], ["F", 8.47, 6.714, 7.486], ["Rh", 3.701, 3.282, 7.752], ["Rh", 8.258, 2.984, 7.862], ["Rh", 11.011, 10.959, 8.118], ["Rh", 1.986, 5.694, 8.209], ["Rh", 1.745, 8.353, 8.216], ["Rh", 2.698, 0.715, 8.433], ["Rh", 5.354, 8.991, 8.734], ["Rh", 6.065, 3.701, 8.833], ["Rh", 5.767, 6.374, 8.884], ["Rh", 6.594, 1.039, 9.054], ["Rh", 9.115, 9.55, 9.228], ["Rh", 9.509, 6.872, 9.309], ["Rh", 9.872, 4.252, 9.383], ["Rh", 0.517, 1.553, 9.517], ["Rh", 3.188, 10.084, 9.7], ["Rh", 3.532, 7.382, 9.787], ["Rh", 3.89, 4.768, 9.908], ["Rh", 4.277, 2.117, 10.028], ["Rh", 6.894, 10.642, 10.167], ["Rh", 7.268, 7.983, 10.286], ["Rh", 7.615, 5.329, 10.393], ["Rh", 7.981, 2.701, 10.518], ["Rh", 8.385, 0.02, 10.696], ["Rh", 10.996, 8.514, 10.819], ["Rh", 1.656, 5.861, 10.892], ["Rh", 2.032, 3.215, 11.001], ["Rh", 2.409, 0.573, 11.139], ["Rh", 5.031, 9.075, 11.303], ["Rh", 5.402, 6.41, 11.448], ["Rh", 5.746, 3.773, 11.547], ["Rh", 6.129, 1.107, 11.671], ["Rh", 8.745, 9.623, 11.801], ["Rh", 9.123, 6.954, 11.931], ["Rh", 9.482, 4.295, 12.034], ["Rh", 9.843, 1.657, 12.18], ["Rh", 2.781, 10.168, 12.34], ["Rh", 3.153, 7.51, 12.453], ["Rh", 3.519, 4.858, 12.556], ["Rh", 3.886, 2.202, 12.672], ["Rh", 6.5, 10.723, 12.821], ["Rh", 6.885, 8.057, 12.961], ["Rh", 7.256, 5.399, 13.082], ["Rh", 7.625, 2.743, 13.199], ["Rh", 7.991, 0.08, 13.341], ["Rh", 10.598, 8.608, 13.464], ["Rh", 1.293, 5.943, 13.572], ["Rh", 1.664, 3.286, 13.687], ["Rh", 2.033, 0.633, 13.82], ["Rh", 4.643, 9.155, 13.972], ["Rh", 5.019, 6.495, 14.091], ["Rh", 5.394, 3.832, 14.194], ["Rh", 5.77, 1.179, 14.337], ["Rh", 8.377, 9.704, 14.477], ["Rh", 8.751, 7.04, 14.582], ["Rh", 9.123, 4.383, 14.697], ["Rh", 9.491, 1.719, 14.84], ["Rh", 2.409, 10.245, 14.998], ["Rh", 2.788, 7.587, 15.094], ["Rh", 3.155, 4.931, 15.212], ["Rh", 3.53, 2.268, 15.327], ["Rh", 6.138, 10.793, 15.463], ["Rh", 6.509, 8.135, 15.6]], "upper_crystal": {"fills_the_heights_above_A": 15.665, "vectors_A": [[9.6897, 0.0, 0.0], [2.2361, 11.1804, 0.0], [0.3727, -2.6585, 0.1267]], "atoms_A": [["Rh", 6.882, 5.473, 15.729]]}}, "notes_on_the_results": {"doubts": ["The host has changed its form, which the added resistance includes. With the guests taken out again, r²SCAN relaxes it to 2.64 eV a repeat above the clean form, where it has 0.463 fΩ m² against the clean form's 0.414."]}, "run_times": ["search for the boundary's low forms, on the learned potentials NEP89, PET-MAD-XS and PET-MAD, 3 runs: 3,921 to 4,041 s each on 32 vCPUs (AMD EPYC).", "anneals by molecular dynamics, and relaxations with a learned potential, and not DFT (244 atoms): 633 s on one shared H100.", "r²SCAN relaxation of a form of the boundary, in our DFT code, 8 runs (244 atoms): 21 to 32 s each on one H100.", "r²SCAN single points of the grains' perfect crystals, in our DFT code, 2 runs (1 atoms): 7 to 18 s each on one H100.", "r²SCAN relaxation of the clean boundary, in our DFT code (234 atoms): 14 s on one H100.", "relaxations of the guest in the perfect crystal's holes, on the learned potential PET-MAD (145 atoms): 86 s on 32 vCPUs (AMD EPYC).", "r²SCAN relaxation of the guest in the perfect crystal, in our DFT code, 3 runs (144 to 145 atoms): 439 to 1,193 s each on 16 vCPUs (AMD EPYC 9755, Intel Xeon).", "r²SCAN single point of the perfect supercell, in our DFT code (144 atoms): 116 s on 16 vCPUs (Intel Xeon 6975P-C).", "r²SCAN single point of the guest in the perfect crystal, in our DFT code (144 atoms): 129 s on one H100.", "r²SCAN single point of the perfect supercell, in our DFT code (144 atoms): 77 s on one H100.", "PBEsol relaxation of the bulk, in our DFT code (1 atoms): 6 s on 16 vCPUs (AMD EPYC).", "PBEsol single point of the guest in the perfect crystal, in our DFT code (144 atoms): 65 s on one H100.", "PBEsol single point of the perfect supercell, in our DFT code (144 atoms): 40 s on one H200.", "RPBE relaxation of the bulk, in our DFT code (1 atoms): 6 s on 16 vCPUs (AMD EPYC).", "RPBE single point of the guest in the perfect crystal, in our DFT code (144 atoms): 74 s on one H100.", "RPBE single point of the perfect supercell, in our DFT code (144 atoms): 49 s on one H200.", "r²SCAN single point of the bicrystal with its guests, in our DFT code (244 atoms): 134 s on one H100.", "PBEsol single point of the bicrystal with its guests, in our DFT code (244 atoms): 60 s on one H100.", "PBEsol single points of the grains' perfect crystals, in our DFT code (1 atoms): 9 s on one H200.", "RPBE single point of the bicrystal with its guests, in our DFT code (244 atoms): 64 s on one H100.", "RPBE single points of the grains' perfect crystals, in our DFT code (1 atoms): 26 s on one H200.", "r²SCAN single point of the bicrystal, in our DFT code (234 atoms): 101 s on one H100.", "PBEsol single point of the bicrystal, in our DFT code (234 atoms): 45 s on one H200.", "RPBE single point of the bicrystal, in our DFT code (234 atoms): 47 s on one H200.", "r²SCAN transmission in our DFT code, 3 runs (352 to 357 atoms): 428 to 447 s each on one H100.", "PBEsol transmission in our DFT code (357 atoms): 352 s on one H100.", "LAK transmission in our DFT code (357 atoms): 745 s on one H100.", "PBEsol transmission in our DFT code (352 atoms): 301 s on one H200.", "LAK transmission in our DFT code (352 atoms): 393 s on one H200.", "r²SCAN relaxation of the boundary with its guests taken out again, in our DFT code (236 atoms): 42 s on one H100."]}